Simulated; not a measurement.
{"material": "amorphous Al₇₅Zr₂₀Ti₅ oxide", "nominal_atomic_percent": {"Al": 28.57, "O": 61.9, "Ti": 1.9, "Zr": 7.62}, "how_its_cells_were_made": "The learned potential PET-MAD-S 1.6 cooled 6 melts of about 98 atoms (starting temperature 3000 to 3800 K) at 67 to 83 K/ps, with its pressure corrected to DFT's, to 45% of their starting temperature, and then to 300 K in a few ps. VASP, in r²SCAN+rVV10 without spin, then relaxed each glass's atoms and volume at 0 K. Springs kept the hot anions from pairing. So fast a quench leaves more disorder than a real glass has, and the composition may really crystallise or unmix.", "cell": "Number 2 of 6. One cell's values scatter about the glass's.", "atoms_in_the_cell": {"Al": 28, "O": 60, "Ti": 2, "Zr": 7}, "structure": {"method": "A learned potential's quench, last relaxed in r²SCAN+rVV10 by our DFT code.", "cubic_cell_side_angstrom": 10.286, "positions_angstrom": {"Al": [[9.19, 7.92, 8.67], [9.74, 3.21, 6.0], [1.41, 1.76, 3.87], [5.81, 0.17, 0.48], [0.99, 10.07, 9.98], [3.57, 10.22, 8.39], [2.9, 0.35, 1.53], [7.26, 2.74, 6.99], [6.56, 0.22, 4.18], [8.71, 2.57, 3.6], [0.26, 6.63, 0.66], [6.35, 9.99, 7.46], [3.82, 0.53, 5.41], [4.9, 5.32, 0.69], [8.5, 8.75, 5.62], [1.89, 7.44, 8.62], [8.54, 0.75, 1.61], [10.04, 3.43, 0.77], [7.08, 5.1, 3.02], [3.47, 5.54, 4.73], [8.03, 8.25, 2.79], [0.24, 9.16, 2.75], [5.76, 3.62, 4.76], [9.1, 0.4, 7.84], [0.95, 5.56, 6.17], [6.95, 2.87, 10.24], [8.02, 5.65, 6.15], [2.33, 4.69, 0.07]], "O": [[6.5, 8.9, 3.36], [9.65, 2.08, 1.82], [9.28, 8.49, 4.06], [6.44, 5.59, 7.27], [1.61, 6.24, 9.9], [4.64, 0.28, 6.93], [8.5, 3.77, 10.24], [8.64, 4.22, 2.96], [1.17, 3.37, 9.91], [2.33, 1.52, 5.37], [4.51, 6.99, 4.45], [8.5, 4.06, 7.21], [1.94, 0.27, 7.62], [8.03, 9.21, 8.43], [7.16, 9.93, 5.75], [9.61, 5.4, 5.34], [6.23, 6.1, 9.82], [8.1, 2.66, 5.3], [4.62, 1.09, 1.32], [6.49, 3.43, 8.64], [10.1, 1.63, 6.83], [9.03, 6.74, 10.07], [7.48, 1.19, 7.75], [0.37, 4.96, 1.46], [8.21, 6.53, 2.74], [5.64, 2.95, 6.32], [4.09, 3.98, 4.19], [8.93, 9.35, 1.7], [1.15, 9.96, 1.43], [3.33, 4.44, 1.5], [0.65, 0.15, 3.99], [3.84, 4.99, 9.4], [0.53, 8.48, 9.28], [4.11, 7.03, 0.72], [1.38, 6.89, 7.11], [3.5, 9.23, 2.44], [8.83, 6.55, 7.61], [5.33, 10.06, 9.13], [10.13, 0.9, 9.27], [0.5, 7.4, 2.24], [7.25, 1.2, 0.48], [3.32, 2.65, 8.02], [5.65, 8.14, 7.38], [6.32, 3.27, 3.14], [3.34, 8.41, 8.72], [9.82, 9.36, 6.65], [2.52, 1.84, 2.53], [6.74, 5.13, 4.84], [0.93, 3.93, 6.87], [0.13, 2.91, 4.29], [2.74, 9.31, 5.42], [5.61, 3.61, 0.75], [5.02, 1.03, 4.23], [7.85, 1.01, 3.24], [7.45, 7.32, 5.62], [1.72, 5.66, 4.54], [4.05, 5.52, 6.42], [2.68, 0.43, 9.95], [5.7, 5.84, 2.23], [6.03, 8.76, 0.89]], "Ti": [[5.65, 6.86, 6.09], [1.26, 10.11, 5.88]], "Zr": [[4.64, 4.1, 7.79], [4.41, 2.9, 2.34], [7.85, 5.31, 8.93], [5.19, 7.86, 9.52], [1.38, 2.27, 8.11], [10.08, 5.7, 3.33], [4.83, 7.85, 2.52]]}}, "density": {"method": "The volume that VASP's r²SCAN+rVV10 gave after the learned potential's quench.", "known_error": "It was 4% from the measured density (root mean square) in 45 oxide glasses and dense films.", "g_per_cm3": 3.74}, "thermal_conductivity": {"method": "Calculated by the harmonic theory of Allen and Feldman, in r²SCAN+rVV10 without spin, by our plane-wave PAW DFT code. That relaxed the cell's atoms again at its volume, to 0.003 eV/Å, and found its force constants by perturbation theory, at 500 eV and Γ. They were interpolated to 4×4×4 wavevectors, with the long-ranged forces of the Born charges. A mode's diffusivity sums its couplings to the others by the heat flux, and we gave that sum's delta function a Gaussian's standard deviation of 1.5 meV, which is four spacings of the lower half of the modes. The modes have Bose–Einstein statistics, and the structure is frozen at every temperature. Anharmonicity, the long free paths of sound waves, any electrons' heat and a film's interfaces are left out.", "known_error": "It usually reads low, and it failed its check on films. For about 55 bulk oxide glasses at room temperature, it gave a median 0.8 of the measured value, and 0.65 to 1.1 for eight in ten. About a quarter of those were measured as diffusivities, which we multiplied by our own heat capacities. For 19 oxide and nitride films the median was 0.8 too, but that range was 0.5 to 1.6, and it predicted the changes between one laboratory's films no better than assuming none. In–Zn and In–Ga–Zn oxides read 0.45 to 0.75, and no oxide of Hf or Zr could be checked. Other temperatures are nearly unchecked, and the cold values can be much lower still, as Si₃N₄'s was at 100 K.", "cautions": ["Some of these results are doubtful; see the notes after them."], "at_300_k_w_per_m_k": 1.21, "along_x_y_and_z_at_300_k_w_per_m_k": [1.29, 1.16, 1.19], "by_temperature_w_per_m_k": {"100 K": 0.476, "150 K": 0.739, "200 K": 0.944, "250 K": 1.1, "300 K": 1.21, "400 K": 1.36, "500 K": 1.44, "600 K": 1.5}, "notes_on_the_results": {"cautions": ["In this cell, halving or doubling the Gaussian changes the value at 100 K by 11%."]}}, "dielectric_response": {"method": "Perturbation theory in r²SCAN+rVV10 by our DFT code, on a shifted 2×2×2 mesh, with the ions' part from the harmonic modes at Γ. One soft mode can dominate that part in a cell.", "known_error": "These weren't themselves checked against measurements. In 356 oxide cells both constants were a median 2% above those of a method in VASP, whose static constant erred by about 25% against measured oxides. That one was 1.6 to 1.8 times too high for five of nine films with much La or Zr, and only 0.4 to 0.6 of the four highest measured constants, those of Nb₂O₅, SrTa₂O₆, LaLuO₃ and a bismuth borate.", "electronic_dielectric_constant": 3.32, "static_dielectric_constant": 10.7, "mean_born_charges_e": {"Al": 2.85, "O": -2.01, "Ti": 4.16, "Zr": 4.67}}, "run_times": ["r²SCAN+rVV10 relaxation, perturbation theory with a field and Allen–Feldman sums in our DFT code (97 atoms): 354 s on 16 vCPUs (AMD EPYC)."]}